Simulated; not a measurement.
{"formula": "Cu3GaAl2Se6", "space_group": "C2", "property": "point defect", "of": {"defect": "Si on Al's site", "site": ["Al", "2a", 0, 0.5005, 0]}, "method": {"name": "r²SCAN supercell at one k-point, searched from several starting structures in PBEsol, corrected for its size, and set against HSE06's band edges", "program": "VASP 6.6.1, with our DFT code for the band edges and the permittivity, and pydefect 0.10.1 for the correction", "known_error": "Twenty donors' levels were 0.15 eV from measured ones on average, but the seven deeper than 0.1 eV were 0.4 off and the worst 1.4; formation energies were 0.5 eV off for Schottky and Frenkel pairs, nearly all in halides, and a like calculation of neutral oxygen vacancies was 0.8 eV off."}, "notes": ["Only the nearest neighbours are listed, so longer bonds may be left out.", "The remaining notes are on the crystal's structure and ground state.", "r²SCAN puts Cu's and Ag's filled d levels too high, so such a compound's gap is typically 0.6 to 1.1 eV too narrow, and can close."], "structure": {"cell": {"a": 7.919, "b": 11.061, "c": 12.521, "beta": 108.43}, "sites": [["Cu", "2a", 0, 0, 0], ["Cu", "2b", 0, 0.2517, 0.5], ["Cu", "4c", 0.1665, 0.5008, 0.3336], ["Cu", "4c", 0.1666, 0.75, 0.8328], ["Ga", "4c", 0.1668, 0.2505, 0.8337], ["Al", "2a", 0, 0.5005, 0], ["Al", "2b", 0, 0.7507, 0.5], ["Al", "4c", 0.1669, 1.0006, 0.3334], ["Se", "4c", 0.0822, 0.6245, 0.1665], ["Se", "4c", 0.0814, 0.8758, 0.6656], ["Se", "4c", 0.0834, 0.3765, 0.6662], ["Se", "4c", 0.0845, 0.1244, 0.1669], ["Se", "4c", 0.25, 0.3762, 0.0013], ["Se", "4c", 0.2495, 0.626, 0.5011]], "relaxed_in": "r²SCAN", "starting_structure": "a guess, made by putting other elements into another crystal's structure, and relaxing or resizing it with learned potentials"}, "values": {"host_band_gap_eV": 1.91, "stable_charges": [1, -1], "further_charges_may_be_stable": true, "transition_levels": [{"charges": "+1/-1", "above_valence_band_eV": 1.74, "below_conduction_band_eV": 0.17}], "formation_energy_with_fermi_level_at_valence_band_top_eV": {"+1": -0.28, "0": 1.54, "-1": 3.21}, "formation_energy_with_fermi_level_in_mid_gap_eV": 0.67, "growth_for_these_energies": {"favours_the_defect": "most", "chemical_potentials_from_elements_at_0_K_eV": {"Si": -0.3, "Al": -1.73}, "in_equilibrium_with": ["solid CuGaSe₂ from the Materials Project", "solid Cu₄Si from our own calculations", "solid SiSe₂ from the Materials Project", "solid Cu₃SiSe₄ from OQMD"]}, "capture_of_a_carrier": {"charge_before": -1, "captures": "hole", "zero_phonon_line_eV": 1.66, "relaxation_energy_eV": 0.61, "mean_phonon_energy_meV": null, "huang_rhys_factor": null, "classical_barrier_to_nonradiative_capture_eV": null, "emission_peak_if_radiative_eV": 1.05, "emission_width_at_300_K_eV": 0.42}}, "ground_state": {"method": "r²SCAN", "program": "our DFT code", "energy_above_hull_meV_per_atom": 1, "magnetic_order": "none"}, "notes_on_the_results": {"notes": ["Charges from +1 to −1 were calculated, in a supercell of 72 atoms whose images lie 11.1 Å apart. There, at one mean-value k-point, away from Γ, VASP relaxed eleven defect structures with PBEsol, and then, with r²SCAN, the best at each charge that the defect held. A relaxation stops, often at its first step in the second functional, once it is predicted to gain under 4 meV more in the first or 8 meV in the second, and that gain is counted. One that runs out of steps may have up to 50 meV left. The size correction (after Kumagai and Oba) uses a static permittivity of 9.6 to 10.1 by axis. Of three sites it is on the one that is lowest at a charge of +1, by 0.04 and 0.07 eV in PBEsol. Its other charges were started only there, and on another site its levels may differ.", "Aligned by the mean electrostatic potential, HSE06's valence-band top lies 0.66 eV below r²SCAN's, and its conduction-band bottom 0.14 eV above r²SCAN's, whose gap is 1.12 eV with the supercell's settings. Unless it is said below, a deep level stays put while those edges move, so its depth changes by that edge's shift.", "The level (+1/−1) takes more than one electron at once, but there the charge 0 lies 0.08 eV higher, so near that a negative U isn't shown.", "At a charge of +1, it has 4 Se at 2.33 Å, where Al had 4 Se at 2.41 Å. At a charge of −1, it has 3 Se at 2.45 to 2.51 Å, 2 Cu at 2.62 to 2.67 Å and 1 Ga at 2.95 Å, where Al had 4 Se at 2.41 Å (of which 1 Se is now 3.86 Å away), and lies 1.6 Å off the site.", "At a charge of −1 the defect can capture a hole from the valence-band top, which frees 1.66 eV. The atoms then rearrange, by 9.2 amu^½ Å in mass-weighted distance, and give 0.61 eV to phonons, so the emission peaks at 1.05 eV. Of that relaxation, 0.04 eV is the correction for the cell's size, mostly for the ions' polarisation beyond it. The motion and its forces are only those within the cell. An atom moves by 1.5 Å or more, so that distance is too long if a like site lies nearer. By the forces that set off that motion, the phonons' mean energy is 13 meV, and so the Huang–Rhys factor is 48. That makes the band 0.21 eV wide at half its height in the cold, and 0.42 eV at 300 K. The two states' parabolas cross 0.45 eV up, which is the classical barrier to capture without light. Any error in HSE06's gap passes into these energies. This capture is at the level (0/−1), 1.66 eV above the valence-band top and 0.25 eV below the conduction-band bottom. That isn't among the levels above, since the state at a charge of 0 misses being stable by 0.08 eV where it comes nearest. In that state, with one unpaired electron and 63% of the atoms' spin on one Si and three Se, it has 4 Se at 2.44 Å, where Al had 4 Se at 2.41 Å. One pair of parabolas doesn't describe so long a move, so the phonons' energy, the Huang–Rhys factor and the barrier can't be trusted. In our tests in GaN, this method's emission peaks were 0.15 to 0.9 eV too low.", "With the Fermi level less than 0.28 eV above the valence-band top its energy is below zero, so it would form until it had pushed the Fermi level back."]}, "run_times": {"this_property": ["Our DFT code, r²SCAN single point (24 atoms, 24 k-points): 23 s on 4 vCPUs (AMD EPYC).", "Our DFT code, HSE06 single point with band energies (24 atoms, 45 k-points, bands at 1 k-point): 8.0 min on 32 vCPUs (AMD EPYC).", "Our DFT code, r²SCAN single point with band energies (24 atoms, 45 k-points, bands at 4 k-points): 18 s on 16 vCPUs (AMD EPYC).", "Our DFT code, r²SCAN DFPT Γ-point phonons, permittivity and Born charges with their ground state (24 atoms, 45 k-points, 192-point k-mesh for the density and further k-points of its own for the field's response): 12 min on 16 vCPUs (AMD EPYC).", "pydefect, finite-size charge corrections, 15 runs: 3 to 4 s each on 4 vCPUs (AMD EPYC), summing to 53 s.", "Its runs, timed or not, include those on the perfect crystal, and any on an element, but not those behind its hull of competing phases."]}}